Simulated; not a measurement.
{"formula": "C26H18Mn4N20O10", "space_group": "P-1", "property": "plasma frequency and Fermi velocity", "method": {"name": "r²SCAN+rVV10", "program": "The DFT code and BoltzTraP2 26.3.1", "known_error": "In our tests on 28 metals, its plasma frequencies missed the measured ones by 13% in the median and were mostly too high, most of all in the magnets Fe and FeSn, at 1.7 and 2.6 times the measured."}, "notes": ["BoltzTraP2 interpolated the bands from 379 irreducible k-points. The sums over the Fermi surface are at 300 K, without spin–orbit coupling. The plasma frequency is Drude's, unscreened. All electrons are taken to have one mean free path λ, which isn't calculated. Correlations that make electrons heavier are left out.", "These are the figures of the magnetic order that is given, and can change much with that order.", "The remaining notes are on the crystal's structure and ground state.", "r²SCAN makes azides too stable beside N₂. So an azide can seem stable though the real one would release energy by giving off N₂.", "Without a U, r²SCAN+rVV10 can turn an insulating salt or complex with moments into a metal.", "r²SCAN+rVV10 can give a metal moments that are too large, or that the real one lacks, and can choose the wrong order."], "caution": "Some of these results are doubtful; see the notes after them.", "structure": {"cell": {"a": 8.005, "b": 10.018, "c": 10.733, "alpha": 102.69, "beta": 97.82, "gamma": 104.32}, "sites": [["Mn", "1a", 0, 0, 0], ["Mn", "1e", 0.5, 0.5, 0], ["Mn", "2i", 0.1559, 0.6728, 0.8654], ["C", "2i", 0.0328, 0.8218, 0.421], ["C", "2i", 0.0643, 0.9601, 0.5021], ["C", "2i", 0.1171, 0.2134, 0.2719], ["C", "2i", 0.1563, 0.7488, 0.4279], ["C", "2i", 0.2285, 0.0183, 0.5879], ["C", "2i", 0.2655, 0.3731, 0.4953], ["C", "2i", 0.2701, 0.2723, 0.3849], ["C", "2i", 0.35, 0.944, 0.5888], ["C", "2i", 0.3849, 0.5144, 0.7269], ["C", "2i", 0.4002, 0.4146, 0.6053], ["C", "2i", 0.4138, 0.2182, 0.3816], ["C", "2i", 0.4527, 0.7411, 0.5085], ["C", "2i", 0.4589, 0.6436, 0.3958], ["O", "2i", -0.0129, 0.2619, 0.2764], ["O", "2i", 0.1293, 0.1131, 0.1819], ["O", "2i", 0.2406, 0.5444, 0.7234], ["O", "2i", 0.3914, 0.8489, 0.8722], ["O", "2i", 0.4879, 0.4411, 0.1764], ["N", "2i", 0.0894, 0.4974, 0.1525], ["N", "2i", 0.0947, 0.8229, 0.0295], ["N", "2i", 0.1794, 0.5375, 0.0841], ["N", "2i", 0.1987, 0.8461, 0.1294], ["N", "2i", 0.2615, 0.083, 0.9421], ["N", "2i", 0.2737, 0.5819, 0.0171], ["N", "2i", 0.2904, 0.1905, 0.9096], ["N", "2i", 0.2991, 0.8647, 0.2234], ["N", "2i", 0.3152, 0.8097, 0.5099], ["N", "2i", 0.3175, 0.296, 0.8769], ["H", "2i", 0.0879, 0.2324, 0.6503], ["H", "2i", 0.1321, 0.6417, 0.3674], ["H", "2i", 0.1548, 0.4167, 0.4974], ["H", "2i", 0.267, 0.1248, 0.6529], ["H", "2i", 0.3597, 0.6144, 0.3078], ["H", "2i", 0.361, 0.9393, 0.8946], ["H", "2i", 0.4175, 0.1448, 0.2926], ["H", "2i", 0.4794, 0.9909, 0.6499], ["H", "2i", 0.5083, 0.8644, 0.923]], "relaxed_in": "r²SCAN+rVV10", "starting_structure": "a measured one from the Crystallography Open Database"}, "values": {"plasma_frequency_eV": 0.4, "rms_fermi_velocity_1e5_m_per_s": 0.62, "resistivity_times_mean_free_path_1e-16_ohm_m2": 318, "lowest_plasma_frequency_eV": 0.04, "highest_plasma_frequency_eV": 0.63, "resistivity_times_mean_free_path_along_best_axis_1e-16_ohm_m2": 149, "resistivity_times_mean_free_path_along_worst_axis_1e-16_ohm_m2": null, "spin_polarisation_of_current_percent": 93}, "ground_state": {"method": "r²SCAN+rVV10", "program": "dft", "energy_above_hull_meV_per_atom": 299, "magnetic_order": "ferrimagnetic", "kind_of_order_is_decided_in_this_method": false}, "notes_on_the_results": {"notes": ["The plasma frequency is 0.63 eV at 13° from [1−10], 0.30 along [110] and 0.04 normal to the ab plane, with a root mean square of 0.40.", "The resistivity times λ is 149 × 10⁻¹⁶ Ω m² at 9° from [1−10], 417 at 4° from [110] and 2900 at 2° from the normal to the ab plane, with a harmonic mean of 318. A product of over 999 isn't given as a value, since it is only rough, and the k-mesh's noise can make it far too low.", "The mean plasma frequency is 0.40 eV for the majority spin and 0.08 eV for the minority spin, which add in squares. In these sums the two spins have 0.05 and 0.11 states per eV and atom, with root-mean-square velocities of 1.08 and 0.14 × 10⁵ m/s. With one relaxation time, the current's spin polarisation is 93%, in favour of the majority spin.", "A plasma frequency under 0.2 eV may be mostly the k-mesh's noise.", "The remaining notes are on the crystal's structure and ground state.", "The magnetic order is undecided, since the lowest states are too close to rank with confidence.", "The ground state's Fermi level lies about 0.7 eV above a gap of about 0.7 eV, with 8 electrons between them for every 78 atoms, and about 0.3 eV below a gap of about 1.1 eV, with 2 holes between them for every 78 atoms."]}, "run_times": {"this_property": ["r²SCAN+rVV10 single point with band energies, 5 runs (78 atoms, 120 k-points, spin-polarised): from 4.0 min (bands at 141 k-points) to 11 min (bands at 320 k-points) on 16 vCPUs (AMD EPYC), summing to 40 min.", "BoltzTraP2, band interpolation and Boltzmann transport, 3 runs (78 atoms, 6 bands): from 3 s (61 irreducible k-points) to 3 s (379 irreducible k-points) on 4 vCPUs (AMD EPYC), summing to 9 s.", "Together these used 11 vCPU-hours."]}}